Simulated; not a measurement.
{"series": "XPS lines: Interstitials at interface 1, in a stack of amorphous Al₂O₃ between Mo(110) electrodes with 6.2 more O per nm², by the element", "what_changes": "the element. The atom with the hole differs too, as each member says", "about": "These values are gathered from the members' own records, and the series may have further members that aren't given here. A pair of members is compared in the methods that have both. The methods disagree on it if two put it in opposite orders, each by more than any stated margin, and it's otherwise too close to tell if one is within that margin. Signs are counted likewise. A percentage is null where the mean size is within the margin. Agreement between methods doesn't show that they're right.", "quantities": [{"quantity": "the change that the defect makes in an atom's Mo 3d binding energy, in eV", "methods_and_checks": ["XPS binding energies by ΔSCF in VASP 6.6.1, with plane waves to 420 eV and PAW potentials, in the meta-GGA r²SCAN, the meta-GGA LAK and the GGA PBEsol, each self-consistent. A binding energy is the total energy with one core electron taken from one atom, less the ground state's, with the atoms held. The valence electrons relax about the hole. The hole is spherical and has no spin, and the other core electrons are frozen, so there are no multiplets, spin–orbit splittings, satellites or widths. The structures were relaxed beforehand in our DFT code's r²SCAN. The runs have the one k-point (¼, ¼, 0), 0.2 eV of Gaussian smearing and no spin. The electron goes to the Fermi level, so the cell stays neutral. The hole's periodic images are removed by this study's own model of a Gaussian charge between grounded plates, with the oxide's calculated optical permittivity. The metal's electrons screen the hole, partly on its own atom, whose gain is counted in the bands within about 1 eV of the Fermi level. Holes are made only in the metal and within about 5.5 Å of it, since in so small a cell a further one and its images can pull the oxide's conduction band down to the Fermi level. The defect has the lowest form that a search found near its site, from starts that were built by rule or proposed by learned potentials. It's named as it was built, and its bonds show what it became. Only a few of the added and near atoms have a hole. Most near ones were picked for a bond to an added atom or for the largest change of their potential in our DFT code, so they aren't typical. The Fermi level sets its charge. Its own images are removed by that model too, with the static permittivity and a charge that is fitted to the far atoms' levels. Each binding energy is calculated as a difference from the same line in a gas, and put on an absolute scale by the measured Mo 3d₅/₂ at 233.9 eV in Mo(C₅H₅)₂H₂ (as given in Wiebelhaus, Inorg. Chem.). A shift uses no measured value. Against measurements, this study's HSE06 values (r²SCAN's at metals) were off on average by 0.32 eV (28.4%) in 55 shifts of atoms at interfaces or defects (with the right sign in 50 of the 51 of 0.3 eV or more), 0.33 eV (12.1%) in 16 shifts between layers (with the right sign in 16 of the 16 of 0.3 eV or more) and 0.42 eV (42% of a typical shift of 1 eV) in 38 lines counted from another element's or from a metal's Fermi level. Our marks are 25% with nine right signs in ten for each of the first two groups, and 0.5 eV for the third. By those, the first misses. Without GeO₂'s values, whose miss led us to change Ge's PAW file, the first group was 0.29 eV (26.6%) off, and the first misses. 49 more measured values have no calculated one. A measured peak's assignment to a bonding is itself often inferred, and some were measured on another shell, as Ga's and Ge's 3d. As a test of the frozen core, HSE06's shifts between gas molecules were set against all-electron ΔSCF in PySCF: Mo 3d was, in one shift, 0.33 eV (7%) too large. Each value is one atom's, in one small model, and atoms of one bonding differ by a few tenths of an eV in a glass. The core is frozen but for the hole."], "members": [{"member": "interstitial B, 1.2 Å outside the electrode's outer plane at interface 1: Mo76, bonded to the added B, with bonds to eight Mo, one B and one O", "note": "With the defect, O248 lies 1.3 Å from its own site in the clean stack; 6 bonds beyond the defect's own atoms have formed or broken, so the changes include a rearrangement of the stack.", "r²SCAN": -0.58, "LAK": -0.53, "PBEsol": -0.59}, {"member": "interstitial C, in the electrode's outer plane at interface 1: Mo79, bonded to the added C, with bonds to six Mo, one C and one O", "note": "With the defect, 5 bonds beyond the defect's own atoms have formed or broken, so the changes include a rearrangement of the stack.", "r²SCAN": -0.09, "LAK": -0.08, "PBEsol": -0.08}, {"member": "interstitial Cl, 2.2 Å into the amorphous Al₂O₃ from the electrode's outer plane at interface 1: Mo76, bonded to the added Cl, with bonds to nine Mo, one Cl and one O", "note": "With the defect, 8 bonds beyond the defect's own atoms have formed or broken, so the changes include a rearrangement of the stack.", "r²SCAN": -0.39, "LAK": -0.39, "PBEsol": -0.38}, {"member": "interstitial H, 1.1 Å outside the electrode's outer plane at interface 1: Mo78, bonded to the added H, with bonds to six Mo, one H and one O", "r²SCAN": 0.11, "LAK": 0.11, "PBEsol": 0.1}, {"member": "interstitial N, 1.3 Å outside the electrode's outer plane at interface 1: Mo79, bonded to the added N, with bonds to four Mo, two O and one N", "note": "With the defect, the added N260 has taken the site of O165, which has moved by 2.5 Å; 5 bonds beyond the defect's own atoms have formed or broken, so the changes include a rearrangement of the stack.", "r²SCAN": 0.47, "LAK": 0.47, "PBEsol": 0.44}], "agreement": {"margin": 0.1, "all methods": {"on_each_member's_sign": {"agree": 3, "disagree": 0, "too_close_to_tell": 2}, "on_each_pair's_order": {"agree": 10, "disagree": 0}}, "LAK against r²SCAN": {"on_each_member's_sign": {"agree": 4, "disagree": 0, "too_close_to_tell": 1}, "on_each_pair's_order": {"agree": 10, "disagree": 0}, "mean_difference": 0.012, "mean_absolute_difference_as_percent_of_the_mean_size": 3.7, "mean_absolute_difference_in_changes_between_members_as_percent_of_their_mean_size": 4.2}, "PBEsol against r²SCAN": {"on_each_member's_sign": {"agree": 3, "disagree": 0, "too_close_to_tell": 2}, "on_each_pair's_order": {"agree": 10, "disagree": 0}, "mean_difference": -0.006, "mean_absolute_difference_as_percent_of_the_mean_size": 4.3, "mean_absolute_difference_in_changes_between_members_as_percent_of_their_mean_size": 3.8}}}, {"quantity": "the change that the defect makes in an atom's O 1s binding energy, in eV", "methods_and_checks": ["XPS binding energies by ΔSCF in VASP 6.6.1, with plane waves to 420 eV and PAW potentials, in the meta-GGA r²SCAN, the meta-GGA LAK and the GGA PBEsol, each self-consistent. A binding energy is the total energy with one core electron taken from one atom, less the ground state's, with the atoms held. The valence electrons relax about the hole. The hole is spherical and has no spin, and the other core electrons are frozen, so there are no multiplets, spin–orbit splittings, satellites or widths. The structures were relaxed beforehand in our DFT code's r²SCAN. The runs have the one k-point (¼, ¼, 0), 0.2 eV of Gaussian smearing and no spin. The electron goes to the Fermi level, so the cell stays neutral. The hole's periodic images are removed by this study's own model of a Gaussian charge between grounded plates, with the oxide's calculated optical permittivity. The metal's electrons screen the hole, partly on its own atom, whose gain is counted in the bands within about 1 eV of the Fermi level. Holes are made only in the metal and within about 5.5 Å of it, since in so small a cell a further one and its images can pull the oxide's conduction band down to the Fermi level. The defect has the lowest form that a search found near its site, from starts that were built by rule or proposed by learned potentials. It's named as it was built, and its bonds show what it became. Only a few of the added and near atoms have a hole. Most near ones were picked for a bond to an added atom or for the largest change of their potential in our DFT code, so they aren't typical. The Fermi level sets its charge. Its own images are removed by that model too, with the static permittivity and a charge that is fitted to the far atoms' levels. Each binding energy is calculated as a difference from the same line in a gas, and put on an absolute scale by the measured O 1s at 539.9 eV in H₂O (as given in Huang, J. Chem. Theory Comput., 20, 7990, 2024). A shift uses no measured value. Against measurements, this study's HSE06 values (r²SCAN's at metals) were off on average by 0.32 eV (28.4%) in 55 shifts of atoms at interfaces or defects (with the right sign in 50 of the 51 of 0.3 eV or more), 0.33 eV (12.1%) in 16 shifts between layers (with the right sign in 16 of the 16 of 0.3 eV or more) and 0.42 eV (42% of a typical shift of 1 eV) in 38 lines counted from another element's or from a metal's Fermi level. Our marks are 25% with nine right signs in ten for each of the first two groups, and 0.5 eV for the third. By those, the first misses. Without GeO₂'s values, whose miss led us to change Ge's PAW file, the first group was 0.29 eV (26.6%) off, and the first misses. 49 more measured values have no calculated one. A measured peak's assignment to a bonding is itself often inferred, and some were measured on another shell, as Ga's and Ge's 3d. Of the shifts in the first two groups, O's 12 were 0.50 eV (32.1%) off. As a test of the frozen core, HSE06's shifts between gas molecules were set against all-electron ΔSCF in PySCF: O 1s was, on average over 15 shifts, 0.02 eV (1%) off. Each value is one atom's, in one small model, and atoms of one bonding differ by a few tenths of an eV in a glass. The core is frozen but for the hole."], "members": [{"member": "interstitial B, 1.2 Å outside the electrode's outer plane at interface 1: O248, bonded to the added B, with bonds to one Al and one B", "note": "With the defect, O248 lies 1.3 Å from its own site in the clean stack; 6 bonds beyond the defect's own atoms have formed or broken, so the changes include a rearrangement of the stack.", "r²SCAN": 0.67, "LAK": 0.81, "PBEsol": 0.5}, {"member": "interstitial C, in the electrode's outer plane at interface 1: O165, 3.6 Å from the defect's centre, with bonds to two Mo and one Al", "note": "With the defect, 5 bonds beyond the defect's own atoms have formed or broken, so the changes include a rearrangement of the stack.", "r²SCAN": -0.67, "LAK": -0.66, "PBEsol": -0.64}, {"member": "interstitial Cl, 2.2 Å into the amorphous Al₂O₃ from the electrode's outer plane at interface 1: O147, 2.7 Å from the defect's centre, with bonds to three Al", "note": "With the defect, 8 bonds beyond the defect's own atoms have formed or broken, so the changes include a rearrangement of the stack.", "r²SCAN": -0.89, "LAK": -0.89, "PBEsol": -0.8}, {"member": "interstitial H, 1.1 Å outside the electrode's outer plane at interface 1: O216, 2.9 Å from the defect's centre, with bonds to three Mo and one Al", "r²SCAN": -0.06, "LAK": -0.06, "PBEsol": -0.06}, {"member": "interstitial N, 1.3 Å outside the electrode's outer plane at interface 1: O130, 3.1 Å from the defect's centre, with bonds to three Al", "note": "With the defect, the added N260 has taken the site of O165, which has moved by 2.5 Å; 5 bonds beyond the defect's own atoms have formed or broken, so the changes include a rearrangement of the stack.", "r²SCAN": -0.59, "LAK": -0.62, "PBEsol": -0.52}], "agreement": {"margin": 0.1, "all methods": {"on_each_member's_sign": {"agree": 4, "disagree": 0, "too_close_to_tell": 1}, "on_each_pair's_order": {"agree": 9, "disagree": 0, "too_close_to_tell": 1}}, "LAK against r²SCAN": {"on_each_member's_sign": {"agree": 4, "disagree": 0, "too_close_to_tell": 1}, "on_each_pair's_order": {"agree": 9, "disagree": 0, "too_close_to_tell": 1}, "mean_difference": 0.024, "mean_absolute_difference_as_percent_of_the_mean_size": 6.3, "mean_absolute_difference_in_changes_between_members_as_percent_of_their_mean_size": 9.4}, "PBEsol against r²SCAN": {"on_each_member's_sign": {"agree": 4, "disagree": 0, "too_close_to_tell": 1}, "on_each_pair's_order": {"agree": 9, "disagree": 0, "too_close_to_tell": 1}, "mean_difference": 0.004, "mean_absolute_difference_as_percent_of_the_mean_size": 12.5, "mean_absolute_difference_in_changes_between_members_as_percent_of_their_mean_size": 15.8}}}, {"quantity": "the change that the defect makes in an atom's Al 2p binding energy, in eV", "methods_and_checks": ["XPS binding energies by ΔSCF in VASP 6.6.1, with plane waves to 420 eV and PAW potentials, in the meta-GGA r²SCAN, the meta-GGA LAK and the GGA PBEsol, each self-consistent. A binding energy is the total energy with one core electron taken from one atom, less the ground state's, with the atoms held. The valence electrons relax about the hole. The hole is spherical and has no spin, and the other core electrons are frozen, so there are no multiplets, spin–orbit splittings, satellites or widths. The structures were relaxed beforehand in our DFT code's r²SCAN. The runs have the one k-point (¼, ¼, 0), 0.2 eV of Gaussian smearing and no spin. The electron goes to the Fermi level, so the cell stays neutral. The hole's periodic images are removed by this study's own model of a Gaussian charge between grounded plates, with the oxide's calculated optical permittivity. The metal's electrons screen the hole, partly on its own atom, whose gain is counted in the bands within about 1 eV of the Fermi level. Holes are made only in the metal and within about 5.5 Å of it, since in so small a cell a further one and its images can pull the oxide's conduction band down to the Fermi level. The defect has the lowest form that a search found near its site, from starts that were built by rule or proposed by learned potentials. It's named as it was built, and its bonds show what it became. Only a few of the added and near atoms have a hole. Most near ones were picked for a bond to an added atom or for the largest change of their potential in our DFT code, so they aren't typical. The Fermi level sets its charge. Its own images are removed by that model too, with the static permittivity and a charge that is fitted to the far atoms' levels. Each binding energy is calculated as a difference from the same line in a gas, and put on an absolute scale by the measured Al 2p at 79.33 eV in Al(C₅H₇O₂)₃ (as given in Schaaf, Lawrence Berkeley Laboratory preprint LBL-4176, 1975, on an old scale that is probably about 0.2 eV low). A shift uses no measured value. Against measurements, this study's HSE06 values (r²SCAN's at metals) were off on average by 0.32 eV (28.4%) in 55 shifts of atoms at interfaces or defects (with the right sign in 50 of the 51 of 0.3 eV or more), 0.33 eV (12.1%) in 16 shifts between layers (with the right sign in 16 of the 16 of 0.3 eV or more) and 0.42 eV (42% of a typical shift of 1 eV) in 38 lines counted from another element's or from a metal's Fermi level. Our marks are 25% with nine right signs in ten for each of the first two groups, and 0.5 eV for the third. By those, the first misses. Without GeO₂'s values, whose miss led us to change Ge's PAW file, the first group was 0.29 eV (26.6%) off, and the first misses. 49 more measured values have no calculated one. A measured peak's assignment to a bonding is itself often inferred, and some were measured on another shell, as Ga's and Ge's 3d. As a test of the frozen core, HSE06's shifts between gas molecules were set against all-electron ΔSCF in PySCF: Al 2p was, on average over 2 shifts, 0.15 eV (12%) off. Each value is one atom's, in one small model, and atoms of one bonding differ by a few tenths of an eV in a glass. The core is frozen but for the hole."], "members": [{"member": "interstitial Cl, 2.2 Å into the amorphous Al₂O₃ from the electrode's outer plane at interface 1: Al169, bonded to the added Cl, with bonds to five O and one Cl", "note": "With the defect, 8 bonds beyond the defect's own atoms have formed or broken, so the changes include a rearrangement of the stack.", "r²SCAN": -0.19, "LAK": -0.16, "PBEsol": -0.17}, {"member": "interstitial N, 1.3 Å outside the electrode's outer plane at interface 1: Al201, bonded to the added N, with bonds to three O and one N", "note": "With the defect, the added N260 has taken the site of O165, which has moved by 2.5 Å; 5 bonds beyond the defect's own atoms have formed or broken, so the changes include a rearrangement of the stack.", "r²SCAN": -0.86, "LAK": -0.88, "PBEsol": -0.77}], "agreement": {"margin": 0.1, "all methods": {"on_each_member's_sign": {"agree": 2, "disagree": 0}, "on_each_pair's_order": {"agree": 1, "disagree": 0}}, "LAK against r²SCAN": {"on_each_member's_sign": {"agree": 2, "disagree": 0}, "on_each_pair's_order": {"agree": 1, "disagree": 0}, "mean_difference": 0.005, "mean_absolute_difference_as_percent_of_the_mean_size": 4.8, "mean_absolute_difference_in_changes_between_members_as_percent_of_their_mean_size": 7.5}, "PBEsol against r²SCAN": {"on_each_member's_sign": {"agree": 2, "disagree": 0}, "on_each_pair's_order": {"agree": 1, "disagree": 0}, "mean_difference": 0.055, "mean_absolute_difference_as_percent_of_the_mean_size": 10.5, "mean_absolute_difference_in_changes_between_members_as_percent_of_their_mean_size": 10.4}}}]}